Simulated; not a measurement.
{"formula": "AgSO4·H2O", "space_group": "P-1", "property": "electronic permittivity and Born charges", "method": {"name": "HSE06 perturbation theory, with the ions held, on the structure from r²SCAN, in its magnetic order", "program": "dft", "known_error": "In our tests of HSE06 on 15 magnetic insulators, beside four in which it gave no value or didn't finish, the electronic permittivity was typically 6% from the measured one, and no crystal's mean error was much over 10%, except in two compounds of Eu, whose values were 20 and 51% too high, but no tested crystal was molecular or hydrogen-bonded or was made of layers or chains or had a moment on a 4d or 5d metal."}, "notes": ["The indices and the reflectance, at normal incidence, hold well below the gap and above the vibrations, and the polarisability is by Clausius and Mossotti's relation. A single permittivity is a mean over directions, and the single index and the reflectance follow from the mean electronic permittivity. The principal indices are listed lowest first, and the birefringence is their spread.", "Tensors have x along a and y in the plane of a and b, and a Born tensor is that of the atom at its site's listed position, with a row for each direction of the field. An element's sites are numbered in the structure's order.", "The structure's stability wasn't tested in HSE06.", "The remaining notes are on the crystal's structure and ground state.", "r²SCAN can choose the wrong magnetic order, or give one to a crystal that really has none."], "caution": "Some of these results are doubtful; see the notes after them.", "structure": {"cell": {"a": 5.141, "b": 5.402, "c": 7.912, "alpha": 106.43, "beta": 105.08, "gamma": 92.77}, "sites": [["Ag", "1a", 0, 0, 0], ["Ag", "1f", 0.5, 0, 0.5], ["H", "2i", 0.0048, 0.2592, 0.6795], ["H", "2i", 0.2035, 0.6201, 0.2207], ["S", "2i", 0.3826, 0.6801, 0.7664], ["O", "2i", 0.1455, 0.7886, 0.275], ["O", "2i", 0.2695, 0.4261, 0.631], ["O", "2i", 0.2762, 0.7226, 0.9282], ["O", "2i", 0.3149, 0.3171, 0.1724], ["O", "2i", 0.3177, 0.8994, 0.6904]], "relaxed_in": "r²SCAN", "starting_structure": "a calculated one from the Open Quantum Materials Database"}, "values": {"electronic_permittivity": 3.49, "refractive_index": 1.87, "principal_refractive_indices": [1.697, 1.88, 2.012], "birefringence": 0.315, "reflectance_below_the_gap": 0.092, "electronic_polarisability_Å3_per_formula_unit": 10.9, "electronic_permittivity_tensor": [[3.9, 0.36, -0.14], [0.36, 3.08, 0.15], [-0.14, 0.15, 3.49]], "born_charges_e": [{"site": "Ag1", "mean": 2.43, "tensor": [[3.27, -0.25, 0.2], [0.09, 1.73, 0.18], [-0.06, 0.66, 2.3]]}, {"site": "Ag2", "mean": 2.27, "tensor": [[2.01, 0.66, 0.02], [0.53, 2.19, 0.05], [-0.23, -0.09, 2.6]]}, {"site": "H1", "mean": 0.66, "tensor": [[1.14, 0.37, -0.26], [0.54, 0.67, -0.16], [0.17, 0.11, 0.18]]}, {"site": "H2", "mean": 0.65, "tensor": [[0.4, -0.2, -0.11], [-0.47, 1.1, 0.2], [-0.32, 0.35, 0.46]]}, {"site": "S", "mean": 4.33, "tensor": [[4.94, 0.88, -1.44], [-0.09, 3.91, 0.59], [0.89, -1.64, 4.14]]}, {"site": "O1", "mean": -1.12, "tensor": [[-1.23, -0.17, -0.11], [-0.15, -1.17, -0.12], [-0.25, -0.35, -0.98]]}, {"site": "O2", "mean": -1.69, "tensor": [[-1.61, -0.44, 0.04], [-0.38, -2.0, -0.92], [-0.31, -0.5, -1.48]]}, {"site": "O3", "mean": -1.81, "tensor": [[-2.39, 0.02, 1.8], [0.2, -1.07, -0.08], [0.88, 0.21, -1.99]]}, {"site": "O4", "mean": -1.77, "tensor": [[-2.83, -0.07, -0.49], [-0.01, -1.23, -0.21], [-0.92, 0.01, -1.26]]}, {"site": "O5", "mean": -1.6, "tensor": [[-1.07, -0.6, 0.45], [0.04, -2.19, 0.59], [0, 1.53, -1.53]]}]}, "ground_state": {"method": "r²SCAN", "program": "dft", "energy_above_hull_meV_per_atom": 0, "magnetic_order": "antiferromagnetic"}, "notes_on_the_results": {"notes": ["Light that passes straight through the layers has indices of 1.799 and 1.996, which differ by 0.197.", "Where the gap without exact exchange is narrow or closed, as it is here, HSE06's electronic permittivity can be far off.", "The remaining notes are on the crystal's structure and ground state.", "Without a U, the gap in r²SCAN of a compound with moments on an open d shell can be several times too narrow."]}, "run_times": {"this_property": ["HSE06 single point (36 atoms, 24 k-points, spin-polarised): 68 s on 16 vCPUs (Intel Xeon).", "HSE06 DFPT permittivity and Born charges with their ground state (36 atoms, 24 k-points, further k-points of its own for the field's response, spin-polarised): 12 min on 32 vCPUs (Intel Xeon).", "Together these used 6.8 vCPU-hours."]}}